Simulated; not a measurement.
{"material": "amorphous Sb₆₀Ge₆Se₃₄", "family": "selector and phase-change alloys", "design": {"base": "Sb", "second": "Se", "second_percent": 34, "third": "Ge", "third_percent": 6, "fourth": null, "fourth_percent": 0}, "nominal_atomic_percent": {"Ge": 6.0, "Sb": 60.0, "Se": 34.0}, "method": "One cell of this glass, which learned potentials quenched from the melt and DFT then relaxed. One cell's values scatter about the glass's. The melts were cooled under a load, which was chosen to bring six trial glasses near their measured densities. So fast a quench leaves more disorder than a real glass has, and the composition may really crystallise or unmix. The cells were relaxed in r²SCAN+rVV10 at one k-point, without spin, first by VASP and then more tightly by our DFT code, which moved this cell's atoms by up to 0.01 Å. The density, the neighbours, the spectrum and HSE06's levels are our DFT code's, of the cells as it left them. The moduli, the formation energy and any dielectric constant are VASP's, of the cells as VASP had left them. A cell counts as relaxed if no force is over 0.15 eV/Å. A learned potential proposes how the ions follow a strain or a field, and directions in which it slides are pinned. That can leave one cell's modulus a fifth too high. The moduli are Voigt's averages, an upper bound. Neighbours are counted within 0.4 Å of the sum of their covalent radii but not across four-membered rings, and their means are over the atoms. The mean bond length averages each kind of bond's median. The formation energy is from the elements' crystals and molecules, whose runs had their own cutoff and k-meshes, with no correction. The electrons' responses are plain r²SCAN's. The spectrum is our DFT code's, of independent electrons on a 2×2×2 mesh, with the empty bands raised by HSE06's shift. Tauc's line is fitted where α is 100,000 to 400,000 per cm. The index is at 1550 nm, from that spectrum alone. The index leaves out the defects' absorption, below the Tauc gap or under 0.25 eV in r²SCAN. A nearly gapless cell's index can be a fifth from the others'. In plain r²SCAN this cell's gap is 0.31 eV at Γ, but it has none on the spectrum's mesh, so a gap at Γ overstates its band gap.", "check_against_measurements": {"summary": "Against measurements on chalcogenide films and glasses, this method's mean error, and its root-mean-square error in a change, were: density 3% low and 4% (32 cases, and 1 with no value); Young's modulus 14% low and 20% (32 cases); index 7% high and 11% (18 cases); dielectric constant κ 4% high and 24% (8 cases, and 2 with no value); Tauc gap 22% low and 29% (27 cases). Over amorphous materials of all sorts, they were 1% high and 2% for 50 bond lengths, and 1% high and 13% for 53 coordination numbers. Between like materials the Tauc gap did no better than predicting no change. There were too few cases to judge dielectric constant κ. No formation energy or thermal conductivity was compared. The check didn't have our DFT code's relaxation, spectra and levels, so the errors with those are untested.", "properties": {"density": {"bar": "met", "least_change_taken_as_resolved": "10%"}, "Young's modulus": {"bar": "missed, with an error in a change of 20%, against a bar of 13% and 44% for predicting no change", "least_change_taken_as_resolved": "22%"}, "refractive index": {"bar": "missed, with an error in a change of 11%, against a bar of 3.5% and 22% for predicting no change", "least_change_taken_as_resolved": "13%"}, "mean bond length": {"bar": "missed, with an error in a change of 2.7% among films, against a bar of 2% and 22% for predicting no change", "least_change_taken_as_resolved": "4%"}, "mean coordination number": {"bar": "missed, with an error in a change of 13% (15% among films), against a bar of 10% and 69% for predicting no change", "least_change_taken_as_resolved": "17%"}}, "failed": {"Tauc gap, between like materials": "an error in a change of 29%, against a bar of 9% and 24% for predicting no change"}}, "atoms_in_the_cell": {"Ge": 6, "Sb": 60, "Se": 34}, "density_g_per_cm3": 5.757, "youngs_modulus_gpa": null, "mean_coordination": 2.94, "mean_bond_length_angstrom": 2.755, "formation_energy_ev_per_atom": -0.041, "refractive_index": 4.641, "tauc_gap_ev": 0.487, "bulk_modulus_gpa": null, "shear_modulus_gpa": null, "hse06_gap_between_levels_at_gamma_ev": 0.417, "failures": ["It gave no response to a field. As VASP had left it, its gap in r²SCAN is under 0.25 eV, which is too narrow for a finite field."], "structure_from_the_learned_potential": {"cubic_cell_side_angstrom": 14.37, "positions_angstrom": {"Ge": [[5.737, 6.188, 11.391], [1.555, 9.38, 7.841], [5.058, 1.694, 1.612], [5.085, 3.575, 8.814], [7.404, 2.529, 2.13], [4.861, 2.745, 12.932]], "Sb": [[4.022, 12.163, 6.786], [7.564, 13.698, 4.658], [0.46, 7.814, 12.262], [1.784, 1.361, 7.831], [10.458, 5.371, 0.764], [12.865, 3.271, 1.933], [10.658, 8.322, 3.887], [0.097, 1.412, 12.979], [4.6, 6.702, 3.922], [0.782, 12.498, 10.476], [8.517, 9.723, 14.226], [0.598, 4.019, 7.925], [9.151, 3.559, 10.683], [7.166, 4.274, 12.651], [13.97, 0.661, 9.63], [3.472, 0.855, 3.721], [7.637, 9.172, 9.446], [1.925, 13.589, 12.951], [5.392, 8.38, 6.185], [13.221, 9.145, 10.277], [5.16, 11.012, 2.404], [9.487, 13.873, 0.797], [11.26, 5.949, 7.61], [12.307, 3.632, 9.023], [11.199, 3.57, 12.984], [7.302, 8.851, 2.288], [9.581, 10.511, 11.159], [12.777, 9.21, 2.077], [10.822, 11.013, 0.911], [12.611, 7.105, 0.064], [11.117, 0.452, 3.046], [0.459, 7.13, 3.22], [0.557, 11.603, 0.251], [7.677, 5.364, 6.824], [8.554, 0.425, 10.82], [2.357, 6.862, 10.222], [0.333, 5.33, 0.97], [8.86, 13.721, 8.129], [11.136, 7.401, 11.369], [5.77, 4.234, 4.862], [10.992, 11.98, 9.098], [9.176, 6.297, 9.543], [0.576, 1.356, 1.469], [13.671, 3.55, 4.697], [3.995, 9.028, 14.256], [5.205, 0.364, 6.034], [1.511, 12.132, 5.217], [2.168, 6.206, 5.34], [12.074, 14.192, 13.365], [8.71, 6.898, 13.512], [12.523, 9.382, 5.942], [12.688, 13.935, 7.267], [12.565, 11.382, 12.964], [12.953, 5.17, 11.388], [0.437, 0.499, 5.442], [10.61, 12.578, 4.928], [5.296, 12.316, 10.901], [7.919, 12.47, 12.453], [3.534, 2.14, 10.555], [6.338, 6.469, 0.939]], "Se": [[3.262, 9.395, 9.433], [2.979, 13.215, 9.292], [2.934, 12.878, 2.847], [1.552, 4.069, 10.392], [13.436, 13.648, 1.922], [10.462, 10.023, 7.389], [3.879, 3.715, 6.769], [7.272, 2.813, 8.371], [5.764, 10.779, 5.189], [7.912, 7.821, 5.794], [12.907, 11.447, 4.342], [10.657, 1.184, 7.237], [8.788, 2.097, 0.233], [5.8, 0.429, 10.302], [2.283, 9.093, 5.64], [6.548, 11.563, 8.735], [3.642, 6.101, 12.484], [12.891, 6.099, 4.6], [1.778, 3.826, 4.062], [3.029, 9.301, 2.281], [7.699, 4.889, 2.64], [4.787, 11.455, 14.138], [9.929, 4.587, 5.832], [0.001, 7.6, 8.392], [11.289, 0.203, 10.935], [3.889, 3.576, 0.631], [5.403, 0.594, 13.879], [6.245, 8.554, 11.602], [8.588, 1.743, 4.125], [0.187, 11.323, 7.665], [9.326, 10.627, 3.674], [7.072, 13.293, 2.131], [5.19, 5.99, 9.064], [1.931, 9.957, 12.8]]}}, "structure_relaxed_by_dft": {"cubic_cell_side_angstrom": 14.434, "positions_angstrom": {"Ge": [[5.733, 6.243, 11.444], [1.538, 9.357, 7.858], [5.144, 1.781, 1.704], [5.157, 3.555, 8.874], [7.459, 2.664, 2.28], [4.919, 2.741, 13.014]], "Sb": [[4.042, 12.192, 6.806], [7.705, 13.875, 4.741], [0.438, 7.649, 12.285], [1.732, 1.387, 7.712], [10.551, 5.361, 0.691], [12.93, 3.259, 1.854], [10.542, 8.415, 3.805], [0.215, 1.354, 13.129], [4.6, 6.626, 3.947], [0.951, 12.451, 10.443], [8.687, 9.756, 14.311], [0.56, 4.028, 7.966], [9.15, 3.546, 10.727], [7.19, 4.351, 12.708], [14.194, 0.542, 9.639], [3.571, 0.945, 3.792], [7.558, 9.068, 9.339], [1.984, 13.575, 12.973], [5.242, 8.363, 6.194], [13.354, 9.119, 10.336], [5.071, 11.132, 2.351], [9.437, 14.074, 0.84], [11.296, 6.164, 7.615], [12.292, 3.811, 8.997], [11.239, 3.503, 13.01], [7.225, 9.011, 2.207], [9.507, 10.391, 11.003], [12.77, 9.329, 2.101], [10.931, 11.191, 0.897], [12.674, 7.163, 0.089], [11.212, 0.376, 3.071], [0.468, 7.183, 3.242], [0.578, 11.582, 0.176], [7.728, 5.534, 6.899], [8.773, 0.377, 11.01], [2.402, 6.816, 10.254], [0.346, 5.332, 0.984], [8.949, 13.84, 8.274], [11.288, 7.397, 11.478], [5.856, 4.275, 4.999], [11.046, 11.945, 9.128], [9.273, 6.43, 9.642], [0.576, 1.297, 1.585], [13.621, 3.609, 4.656], [3.988, 9.072, 14.297], [5.291, 0.323, 6.051], [1.463, 12.191, 5.199], [2.141, 6.084, 5.307], [12.167, 14.341, 13.43], [8.759, 6.905, 13.55], [12.337, 9.226, 6.023], [12.74, 13.949, 7.331], [12.642, 11.519, 12.97], [13.031, 5.088, 11.467], [0.283, 0.473, 5.426], [10.743, 12.577, 4.967], [5.347, 12.326, 10.835], [7.935, 12.33, 12.399], [3.606, 2.105, 10.606], [6.452, 6.507, 0.986]], "Se": [[3.202, 9.478, 9.478], [3.067, 13.333, 9.223], [2.919, 13.06, 2.925], [1.58, 4.106, 10.405], [13.443, 13.657, 2.009], [10.285, 10.223, 7.298], [3.956, 3.711, 6.806], [7.337, 2.834, 8.44], [5.624, 10.724, 5.137], [7.869, 7.929, 5.813], [12.977, 11.261, 4.39], [10.761, 1.185, 7.303], [8.888, 2.24, 0.402], [5.884, 0.429, 10.718], [2.32, 9.034, 5.683], [6.586, 11.713, 8.646], [3.633, 6.084, 12.535], [12.9, 6.166, 4.508], [1.671, 3.813, 3.977], [3.018, 9.438, 2.256], [7.834, 5.035, 2.746], [4.681, 11.522, 14.111], [9.972, 4.731, 5.888], [0.013, 7.54, 8.459], [11.471, 0.314, 10.964], [3.946, 3.613, 0.634], [5.476, 0.623, 14.055], [6.235, 8.609, 11.604], [8.634, 1.86, 4.29], [0.12, 11.236, 7.619], [9.31, 10.753, 3.655], [7.172, 13.507, 2.211], [5.246, 5.991, 9.106], [1.821, 9.867, 12.893]]}}, "structure_as_vasp_had_left_it": {"cubic_cell_side_angstrom": 14.436, "positions_angstrom": {"Ge": [[5.734, 6.238, 11.444], [1.533, 9.357, 7.859], [5.141, 1.781, 1.712], [5.158, 3.559, 8.872], [7.461, 2.667, 2.282], [4.917, 2.737, 13.023]], "Sb": [[4.045, 12.191, 6.817], [7.711, 13.876, 4.752], [0.437, 7.64, 12.294], [1.739, 1.386, 7.721], [10.551, 5.358, 0.705], [12.928, 3.253, 1.848], [10.542, 8.407, 3.806], [0.224, 1.357, 13.123], [4.602, 6.628, 3.936], [0.95, 12.442, 10.44], [8.683, 9.76, 14.307], [0.552, 4.031, 7.958], [9.159, 3.543, 10.721], [7.196, 4.344, 12.715], [14.19, 0.545, 9.65], [3.559, 0.944, 3.799], [7.556, 9.066, 9.33], [1.995, 13.57, 12.974], [5.242, 8.368, 6.193], [13.357, 9.13, 10.348], [5.079, 11.137, 2.348], [9.442, 14.076, 0.833], [11.303, 6.175, 7.609], [12.281, 3.809, 8.998], [11.247, 3.495, 13.022], [7.23, 9.014, 2.215], [9.506, 10.393, 11.007], [12.78, 9.338, 2.108], [10.925, 11.2, 0.904], [12.673, 7.171, 0.086], [11.216, 0.388, 3.072], [0.472, 7.189, 3.234], [0.581, 11.579, 0.187], [7.73, 5.53, 6.907], [8.769, 0.381, 11.014], [2.401, 6.815, 10.249], [0.35, 5.329, 0.972], [8.944, 13.846, 8.271], [11.283, 7.402, 11.491], [5.858, 4.269, 4.996], [11.053, 11.957, 9.132], [9.272, 6.432, 9.641], [0.588, 1.295, 1.585], [13.624, 3.606, 4.658], [3.994, 9.065, 14.293], [5.29, 0.331, 6.061], [1.465, 12.183, 5.201], [2.142, 6.085, 5.313], [12.173, 14.339, 13.438], [8.756, 6.899, 13.549], [12.338, 9.216, 6.033], [12.739, 13.955, 7.328], [12.647, 11.512, 12.97], [13.038, 5.089, 11.472], [0.291, 0.478, 5.421], [10.745, 12.583, 4.974], [5.347, 12.321, 10.834], [7.929, 12.335, 12.412], [3.606, 2.101, 10.608], [6.44, 6.507, 0.989]], "Se": [[3.203, 9.488, 9.475], [3.065, 13.347, 9.221], [2.921, 13.052, 2.931], [1.576, 4.114, 10.399], [13.449, 13.657, 2.005], [10.284, 10.237, 7.295], [3.948, 3.717, 6.805], [7.344, 2.84, 8.435], [5.626, 10.731, 5.132], [7.874, 7.935, 5.822], [12.983, 11.257, 4.393], [10.765, 1.198, 7.302], [8.886, 2.249, 0.395], [5.881, 0.431, 10.721], [2.316, 9.035, 5.679], [6.598, 11.72, 8.64], [3.632, 6.075, 12.536], [12.9, 6.17, 4.501], [1.673, 3.819, 3.966], [3.023, 9.435, 2.253], [7.833, 5.041, 2.752], [4.679, 11.523, 14.105], [9.978, 4.736, 5.881], [0.013, 7.535, 8.468], [11.468, 0.31, 10.966], [3.937, 3.612, 0.64], [5.473, 0.615, 14.066], [6.236, 8.605, 11.606], [8.645, 1.862, 4.291], [0.107, 11.234, 7.62], [9.315, 10.755, 3.648], [7.176, 13.512, 2.217], [5.25, 5.998, 9.1], [1.822, 9.864, 12.897]]}}, "notes_on_the_results": {"why_null": "Values of youngs_modulus_gpa, bulk_modulus_gpa and shear_modulus_gpa that aren't known to be sound are left out."}, "run_times": ["melt and quench on a learned NEP in LAMMPS, and an anneal on PET-MAD-S 1.6, 6 runs (100 atoms): 866 to 1,388 s each on 4 vCPUs (AMD EPYC).", "r²SCAN+rVV10 relaxation in our DFT code, 6 runs (100 atoms): 121 to 256 s each on 8 vCPUs (AMD EPYC, Intel Xeon).", "r²SCAN optical spectrum and HSE06 levels in our DFT code, 6 runs (100 atoms): 158 to 301 s each on 16 vCPUs (AMD EPYC, Intel Xeon)."]}